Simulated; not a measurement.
{"formula": "Ti5Ge", "space_group": "Cmmm", "property": "surface energy and work function", "of": {"face": "(0 0 1)", "terminations": ["3 Ti, with Ti2Ge at 1.92 Å beneath it as cut", "Ti2Ge, with 3 Ti at 1.91 Å beneath it as cut"]}, "method": {"name": "r²SCAN on a slab", "program": "dft"}, "notes": ["The cut breaks 30.8 Ti–Ti (2.75 to 2.95 Å) and 15.4 Ti–Ge (2.75 to 2.87 Å) bonds per nm², for the two new faces together.", "The slab's two sides differ, so its energy and stress are their means, and any pair of numbers is in the order of the terminations.", "The slab is bare and stoichiometric. A learned potential (PET-OMat) chose its cut and starting positions, from which r²SCAN relaxed it, with its middle held."], "caution": "Some of these results are doubtful; see the notes after them.", "values": {"mean_surface_energy_J_per_m2": null, "work_function_eV": null}, "structure": {"cell": {"a": 3.934, "b": 13.188, "c": 3.83}, "sites": [["Ti", "2a", 0, 0, 0], ["Ti", "4i", 0, 0.3382, 0], ["Ti", "4j", 0, 0.168, 0.5], ["Ge", "2c", 0.5, 0, 0.5]], "relaxed_in": "r²SCAN", "starting_structure": "a calculated one from the Alexandria database", "slab": {"atoms": 18, "thickness_A": 11.5, "surface_cell": {"a": 3.93, "b": 6.88, "gamma": 73.4}}}, "ground_state": {"method": "r²SCAN", "program": "dft", "energy_above_hull_meV_per_atom": 67, "magnetic_order": "antiferromagnetic"}, "notes_on_the_results": {"notes": ["The slab, or the cell that it's set against, may not have kept the crystal's state of spins and orbitals. So its figures are unreliable, and none is given as a value.", "The remaining notes are on the crystal's structure and ground state.", "Only some starts reach its moments, and DFT often gives such a metal moments that the real one lacks, so this one's may not be real."], "on_the_method": {"known_error": "None applies, since it gives no value."}}, "run_times": {"this_property": ["The learned potential PET-OMat, first guess at the structure, which DFT may not use (6 atoms): 8 s on 4 vCPUs (Intel Xeon).", "The learned potential PET-OMat, screening and relaxations of candidate slabs, 3 runs (at most 96 atoms): from 38 s (1 face) to 2.3 min (13 faces) on 16 vCPUs, summing to 3.6 min.", "r²SCAN relaxation in a fixed cell (12 atoms, 100 k-points, spin-polarised, cell with vacuum, 4 steps): 3.8 min on 4 vCPUs (Intel Xeon Platinum 8375C).", "r²SCAN relaxation in a fixed cell, 3 runs (spin-polarised, cell with vacuum): from 1.9 min (18 atoms, 60 k-points, 7 steps) to 3.8 min (36 atoms, 25 k-points, 7 steps) on 16 vCPUs (AMD EPYC), summing to 8.5 min.", "r²SCAN single point, 3 runs (spin-polarised): from 96 s (6 atoms, 2,100 k-points) to 6.3 min (12 atoms, 210 k-points, cell with vacuum) on 4 vCPUs, summing to 9.9 min.", "r²SCAN single point, 5 runs (spin-polarised): from 52 s (6 atoms, 2,160 k-points) to 4.2 min (36 atoms, 64 k-points, cell with vacuum) on 16 vCPUs (AMD EPYC), summing to 12 min.", "Together these used 7.2 vCPU-hours.", "These runs were for 4 cuts of its faces together."]}}